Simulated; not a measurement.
{"material": "amorphous C₄₆Si₂₄H₁₉N₁₁ at 2.777 g/cm³", "family": "covalent amorphous films", "design": {"base": "C", "second": "Si", "second_percent": 24, "third": "H", "third_percent": 19, "fourth": "N", "fourth_percent": 11, "packing": 103}, "nominal_atomic_percent": {"C": 46.0, "H": 19.0, "N": 11.0, "Si": 24.0}, "method": "Learned potentials (NEPs) cooled 6 melts of about 113 atoms (starting temperature 4000 K) at 8.8 to 35 K/ps, at the design's density. Of several coolings of each, the amorphous one of lowest energy was annealed by the learned potential PET-MAD. The amorphous ones were 6 from NEP89. r²SCAN+rVV10 then relaxed each glass's atoms at 0 K. Springs hindered gas molecules from forming while it was hot, and where there is Si they also hinder any O from bonding to C or H. The density is an input. So fast a quench leaves far more dangling bonds than a real film has, and the composition may really crystallise or unmix. VASP then calculated the cells in r²SCAN+rVV10 at one k-point, without spin. A cell counts as relaxed if no force is over 0.15 eV/Å. A learned potential proposes how the ions follow a strain or a field, and directions in which it slides are pinned. That can leave one cell's modulus a fifth too high. The moduli are Voigt's averages, an upper bound. Neighbours are counted within 0.4 Å of the sum of their covalent radii but not across four-membered rings, and their means are over the atoms other than hydrogen. The mean bond length averages each kind of bond's median, and leaves out bonds to hydrogen. The formation energy is from the elements' crystals and molecules, whose runs had their own cutoff and k-meshes, with no correction. The electrons' responses are plain r²SCAN's. The spectrum is of independent electrons on a finer mesh, with the empty bands raised by HSE06's shift. The index is at 633 nm, from ε∞ in a finite field, with that spectrum's dispersion. A defect's absorption can pull a cell's index below √ε∞.", "check_against_measurements": {"summary": "Against measurements on deposited films, at their measured densities, this method's mean error, and its root-mean-square error in a change, were: Young's modulus 15% high and 31% (9 cases, and 4 with no value); index 31% high and 76% (10 cases, and 7 with no value); dielectric constant κ 4% low and 23% (13 cases, and 1 with no value). Over amorphous materials of all sorts, they were 1% high and 2% for 50 bond lengths, and 1% high and 13% for 53 coordination numbers. The index did no better than predicting no change. No formation energy or thermal conductivity was compared.", "properties": {"Young's modulus": {"bar": "missed, with an error in a change of 31%, against a bar of 22% and 143% for predicting no change", "least_change_taken_as_resolved": "37%"}, "dielectric constant κ": {"bar": "missed, with an error in a change of 23%, against a bar of 15% and 40% for predicting no change", "least_change_taken_as_resolved": "27%"}, "mean bond length": {"bar": "missed, with an error in a change of 2.7% among films, against a bar of 2% and 22% for predicting no change", "least_change_taken_as_resolved": "4%"}, "mean coordination number": {"bar": "missed, with an error in a change of 13% (15% among films), against a bar of 10% and 69% for predicting no change", "least_change_taken_as_resolved": "17%"}}, "failed": {"refractive index": "an error in a change of 76%, against a bar of 3.5% and 18% for predicting no change"}}, "density_g_per_cm3": {"mean": 2.777, "standard_error": 0.0, "cells": 6}, "youngs_modulus_gpa": {"mean": 272.313, "standard_error": 4.771, "cells": 6}, "mean_coordination": {"mean": 3.662, "standard_error": 0.01, "cells": 6}, "mean_bond_length_angstrom": {"mean": 1.72, "standard_error": 0.006, "cells": 6}, "formation_energy_ev_per_atom": {"mean": 0.053, "standard_error": 0.01, "cells": 6}, "pressure_gpa": {"mean": 9.581, "standard_error": 1.075, "cells": 6}, "reuss_lower_bound_on_youngs_modulus_gpa": 258.653, "neighbours": {"C": {"C": {"number": 1.987, "median_distance_angstrom": 1.492}, "H": {"number": 0.38, "median_distance_angstrom": 1.092}, "Si": {"number": 1.22, "median_distance_angstrom": 1.866}}, "H": {"C": {"number": 0.922, "median_distance_angstrom": 1.092}, "Si": {"number": 0.078, "median_distance_angstrom": 1.483}}, "N": {"C": {"number": 0.053, "median_distance_angstrom": 1.394}, "Si": {"number": 3.013, "median_distance_angstrom": 1.731}}, "Si": {"C": {"number": 2.344, "median_distance_angstrom": 1.866}, "H": {"number": 0.061, "median_distance_angstrom": 1.483}, "N": {"number": 1.387, "median_distance_angstrom": 1.731}, "Si": {"number": 0.258, "median_distance_angstrom": 2.374}}}, "notes_on_the_results": {"remarks": ["Cell 1 gave no response to a field. Its gap in r²SCAN is under 0.25 eV, which is too narrow for a finite field.", "Cell 2 gave no response to a field. Its ε∞ was very uneven or far too large, as a level in the gap can make it, and is left out.", "Cell 4 gave no response to a field. Its ε∞ was very uneven or far too large, as a level in the gap can make it, and is left out.", "HSE06's highest filled and lowest empty levels at Γ, which may be a defect's, lie 0.62, 0.44, 1.02, 0.75 eV apart in the cells. It puts the six levels on each side of the gap 0.62 eV further apart, on average, than r²SCAN does."]}, "run_times": ["melt and quenches on learned NEPs in LAMMPS, and an anneal on PET-MAD-S 1.6, 6 runs (113 to 115 atoms): 5,110 to 6,494 s each on 4 vCPUs (AMD EPYC).", "r²SCAN+rVV10 relaxation in VASP, 6 runs (113 to 115 atoms): 388 to 575 s each on 16 vCPUs (AMD EPYC, Intel Xeon).", "r²SCAN response to a field in VASP, with no result: 34 s on 16 vCPUs (Intel Xeon).", "r²SCAN+rVV10 elastic constants in VASP, 6 runs (113 to 115 atoms): 548 to 1,238 s each on 16 vCPUs (AMD EPYC, Intel Xeon).", "HSE06 levels in VASP, 4 runs (113 to 115 atoms): 69 to 117 s each on 16 vCPUs (AMD EPYC).", "r²SCAN optical spectrum in VASP, 4 runs (113 to 115 atoms): 324 to 503 s each on 16 vCPUs (AMD EPYC, Intel Xeon).", "r²SCAN response to a field in VASP, 3 runs (113 to 115 atoms): 744 to 1,915 s each on 16 vCPUs (AMD EPYC, Intel Xeon).", "r²SCAN+rVV10 force constants in VASP, 3 runs (113 to 115 atoms): 326 to 671 s each on 16 vCPUs (AMD EPYC, Intel Xeon)."]}